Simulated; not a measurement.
{"material": "amorphous SiO₂/largely crystalline HfO₂ with an oxide layer of 75% Ho and 25% Gd", "family": "dipole layers between amorphous silica and largely crystalline hafnia", "design": {"dopant": "Ho", "codopant": "Gd", "share": 25}, "added_cations_1e14_per_cm2": {"Gd": 1.81, "Ho": 5.44}, "method": "Learned potentials made this structure. NEP89 quenched the two films, and PET-MAD relaxed them, and then, with every mass set to 25 u, melted the middle of the stack at 5000 K, held it at 3200 K for 4.5 ps, cooled it to 1400 K in 9 ps and then to 100 K, and relaxed it. r²SCAN in VASP at 420 eV (PAW, Γ point, dipole correction) then relaxed it for up to 12 steps, towards 0.12 eV/Å. Atoms tagged 0 stayed where the potentials put them, and those tagged 2 moved as one body. A threshold shift is the vacuum step of a blank, which is the same stack with a layer of HfO₂, less this stack's. The learned potential is poor for open 4f shells, so it melted Y in place of Gd, and only the DFT relaxation tells the two apart. There Gd is trivalent, with its 4f electrons held in the core, so their levels are left out of the gap. The learned potential is poor for open 4f shells, so it melted Y in place of Ho, and only the DFT relaxation tells the two apart. There Ho is trivalent, with its 4f electrons held in the core, so their levels are left out of the gap. Our DFT code has no PAW file of Eu, Gd or Yb with 4f in the core, so VASP calculated these cells. The undoped ones are our DFT code's.", "check_against_measurements": "This method missed its check: for six elements, differences between mean shifts were 0.32 V off, where 0.25 was allowed and predicting no change gives 0.44. That supports a large change's direction, and not its size. The other quantities are unchecked. Measured with Gd alone, in other stacks: about −0.35 V from a cap of unknown dose, though +0.11 V without the gate's silicon overlayer (Caraveo-Frescas et al., Applied Physics Letters, 2012). No measured shift was compared for Ho.", "limits": "There is no silicon channel, gate metal or fixed charge, and the layer was put at the interface by hand. The potentials have no explicit long-range electrostatics. PET-MAD's energies favour large dipoles more than r²SCAN's do, so it probably exaggerates differences between layers. The slab's free faces can set its gap. The melt's height is fixed by an assumed volume for each oxide, which the added thickness mostly repeats.", "note": "This is one small glass. Its step scatters from glass to glass by 0.6 to 1.2 V, depending on the layer, so only the mean of many is a prediction. A state's shares are of its weight inside VASP's PAW spheres, and another division would give other shares.", "caution": "Some of these results are doubtful; see the notes after them.", "zero_of_the_shifts": "The blank only adds HfO₂ to HfO₂, which should shift nothing, yet its vacuum step lies 0.26 ± 0.05 V from that of the stack with no layer, for an unknown cause. So the zero of these shifts is unsure by about that much, and those from the blank were mostly more negative than the measured ones. This layer's mean shift is negative from the blank and positive from the stack with no layer, so the calculation doesn't show which way it moves a threshold.", "threshold_shift_of_all_cells_V": {"mean": -0.245, "standard_error": 0.076, "cells": 127, "mean_from_the_stack_with_no_layer": 0.015}, "r2SCAN": {"vacuum_step_hafnia_less_silica_eV": -1.066, "slab_gap_eV": 4.12, "highest_filled_state_shares": {"O": 0.94, "Si": 0.0, "Hf": 0.06, "Ho": 0.0, "Gd": 0.0}, "lowest_empty_state_shares": {"O": 0.19, "Si": 0.0, "Hf": 0.72, "Ho": 0.08, "Gd": 0.01}, "threshold_shift_V": -0.792, "largest_force_left_eV_per_angstrom": 0.221, "dopants": {"Gd": {"effective_coordination_number": 5.72, "oxygen_bond_angstrom": 2.311, "share_of_its_oxygens_on_Si": 0.6, "share_of_its_oxygens_on_Hf": 0.3}, "Ho": {"effective_coordination_number": 4.91, "oxygen_bond_angstrom": 2.231, "share_of_its_oxygens_on_Si": 0.42, "share_of_its_oxygens_on_Hf": 0.46}}, "Si_O_Si_bridges": 42, "oxygens_on_one_Si": 12, "O_O_bonds": 0}, "structure_from_the_learned_potentials": {"cell_angstrom": [10.5, 10.5, 29.0], "elements": "O O Si O Si O O O O O Si Si O O O O O O O Si O O Si O O O O O Si O O O O Si O Si O Si O O Si O O O Si O O O Si O Si Si Si Si Si O O O O O O O O O Si Si Si Si O Si O Si Hf O O O Hf Hf O O O O O O Hf Hf O O O O O O O O O O O O O O O Hf Hf O O Hf Hf O O Hf Hf O O O Hf O O Hf Hf Hf O Hf O O O O O Hf O O Hf Hf O Hf O O O O Hf Hf O O Hf Hf O O O Ho Gd O Ho Ho O O Ho Ho O O O O O Ho Gd O", "tags": "00010011011110000011101100110101000001010110010010111111110011111000000011221221212122212111122122222211211112222122112211212112221121111212111211111111111111111111", "positions_angstrom": [[3.497, 2.172, 6.135], [4.709, 10.22, 8.462], [0.591, 2.062, 8.497], [7.36, 2.541, 8.873], [2.102, 1.363, 6.145], [1.678, 7.81, 5.038], [0.644, 2.041, 10.11], [3.736, 4.045, 12.321], [9.574, 1.588, 8.153], [8.436, 0.921, 10.549], [6.962, 3.937, 9.51], [9.492, 5.053, 11.135], [5.673, 3.916, 10.489], [1.025, 2.388, 5.48], [9.637, 4.157, 6.228], [4.038, 8.484, 5.69], [7.383, 0.137, 8.104], [5.687, 0.768, 6.295], [4.855, 7.961, 10.613], [4.592, 4.852, 11.241], [10.326, 5.949, 10.065], [10.448, 8.305, 8.77], [4.684, 1.002, 9.512], [0.04, 3.966, 11.851], [1.365, 6.654, 7.418], [8.922, 6.267, 7.849], [8.294, 7.555, 10.134], [2.339, 7.842, 9.69], [2.509, 8.99, 5.796], [7.408, 0.186, 12.826], [2.26, 10.498, 5.27], [3.376, 0.954, 10.488], [4.19, 7.248, 8.066], [8.236, 1.189, 8.972], [9.948, 6.637, 5.503], [6.011, 10.142, 7.437], [7.526, 5.428, 5.808], [3.819, 7.195, 9.627], [5.747, 3.474, 6.21], [5.573, 4.475, 15.448], [4.978, 2.168, 6.75], [9.538, 8.551, 12.318], [8.838, 6.041, 12.24], [4.911, 2.234, 8.393], [9.001, 5.64, 6.357], [6.933, 8.014, 12.337], [5.216, 6.1, 6.17], [1.629, 1.094, 7.694], [0.427, 2.338, 11.67], [0.963, 3.523, 7.857], [5.399, 7.526, 12.092], [9.483, 7.039, 9.152], [9.934, 3.53, 16.536], [3.0, 0.837, 12.109], [8.422, 7.59, 11.784], [3.712, 5.66, 10.149], [4.543, 8.231, 13.259], [4.323, 1.011, 13.03], [6.573, 4.87, 8.263], [2.074, 9.091, 7.348], [8.293, 4.355, 10.333], [5.901, 0.936, 10.597], [9.983, 1.534, 12.682], [10.113, 4.54, 17.804], [7.172, 1.192, 11.593], [6.244, 4.941, 6.656], [4.938, 7.596, 6.698], [1.471, 7.997, 8.343], [6.199, 8.6, 6.97], [1.042, 6.544, 5.819], [1.518, 5.007, 5.535], [0.704, 3.779, 6.255], [9.596, 8.83, 19.768], [5.647, 7.692, 18.912], [6.421, 6.548, 22.147], [9.921, 4.025, 21.957], [6.62, 6.128, 19.751], [8.171, 5.433, 22.439], [8.167, 9.312, 23.893], [8.146, 0.051, 20.265], [6.421, 4.024, 21.956], [8.347, 5.142, 20.279], [2.921, 6.548, 22.149], [1.224, 0.238, 20.311], [4.67, 5.434, 22.439], [1.169, 0.186, 22.425], [8.174, 6.873, 23.959], [9.546, 2.232, 19.573], [9.92, 1.305, 22.139], [4.348, 6.95, 16.211], [2.767, 8.176, 18.292], [0.759, 8.635, 15.153], [3.284, 3.27, 15.092], [4.668, 9.313, 23.897], [4.671, 6.872, 23.962], [7.859, 9.488, 18.099], [6.418, 9.276, 21.944], [4.669, 4.059, 23.908], [9.921, 6.551, 22.137], [4.668, 1.617, 23.954], [9.921, 9.279, 21.942], [6.421, 8.023, 23.53], [5.529, 8.383, 16.918], [4.616, 10.214, 20.362], [2.921, 9.274, 21.943], [3.71, 5.012, 16.161], [10.038, 4.13, 19.815], [1.199, 5.42, 20.174], [6.13, 1.57, 15.21], [1.169, 5.433, 22.438], [9.921, 8.021, 23.524], [1.171, 4.06, 23.91], [1.17, 1.617, 23.956], [10.108, 1.989, 17.118], [2.921, 8.022, 23.53], [2.92, 1.3, 22.138], [4.738, 5.342, 20.252], [6.601, 3.771, 16.973], [9.92, 2.767, 23.537], [6.42, 2.766, 23.536], [10.172, 10.226, 18.266], [0.974, 1.331, 18.636], [8.169, 4.059, 23.912], [2.73, 0.557, 18.179], [2.919, 4.024, 21.954], [1.032, 8.179, 20.145], [2.5, 5.87, 14.765], [4.669, 0.184, 22.424], [1.166, 6.872, 23.96], [6.42, 1.3, 22.141], [8.451, 0.997, 18.417], [3.214, 4.251, 19.418], [8.17, 1.617, 23.958], [2.786, 9.536, 19.74], [1.606, 3.039, 19.415], [5.442, 10.081, 18.043], [8.353, 3.506, 16.001], [1.169, 9.312, 23.896], [1.303, 6.883, 18.661], [8.17, 0.187, 22.424], [4.338, 9.652, 15.739], [7.005, 8.57, 15.626], [6.421, 9.379, 19.749], [2.92, 2.766, 23.534], [7.875, 7.804, 20.167], [10.016, 7.537, 18.125], [1.925, 2.16, 12.337], [5.879, 9.878, 14.087], [8.348, 1.846, 14.285], [6.808, 2.005, 17.944], [2.87, 8.088, 14.862], [9.238, 8.86, 16.368], [0.276, 3.712, 15.195], [2.602, 5.387, 17.904], [1.824, 4.107, 13.739], [0.106, 9.908, 13.453], [2.138, 10.08, 12.617], [5.441, 5.916, 12.144], [7.077, 2.584, 12.462], [4.401, 3.5, 17.849], [6.852, 5.39, 17.963], [4.587, 1.139, 16.983], [5.126, 2.959, 13.749], [9.176, 0.084, 15.082]]}, "structure_after_r2SCAN": {"cell_angstrom": [10.5, 10.5, 29.0], "elements": "O O Si O Si O O O O O Si Si O O O O O O O Si O O Si O O O O O Si O O O O Si O Si O Si O O Si O O O Si O O O Si O Si Si Si Si Si O O O O O O O O O Si Si Si Si O Si O Si Hf O O O Hf Hf O O O O O O Hf Hf O O O O O O O O O O O O O O O Hf Hf O O Hf Hf O O Hf Hf O O O Hf O O Hf Hf Hf O Hf O O O O O Hf O O Hf Hf O Hf O O O O Hf Hf O O Hf Hf O O O Ho Gd O Ho Ho O O Ho Ho O O O O O Ho Gd O", "tags": "00010011011110000011101100110101000001010110010010111111110011111000000011221221212122212111122122222211211112222122112211212112221121111212111211111111111111111111", "positions_angstrom": [[3.497, 2.172, 6.135], [4.709, 10.22, 8.462], [0.591, 2.062, 8.497], [7.362, 2.539, 8.905], [2.102, 1.363, 6.145], [1.678, 7.81, 5.038], [0.704, 2.01, 10.097], [3.74, 4.033, 12.204], [9.574, 1.588, 8.153], [8.479, 0.856, 10.52], [7.01, 3.958, 9.509], [9.572, 5.044, 11.098], [5.744, 3.983, 10.515], [1.025, 2.388, 5.48], [9.637, 4.157, 6.228], [4.038, 8.484, 5.69], [7.383, 0.137, 8.104], [5.687, 0.768, 6.295], [4.926, 7.978, 10.569], [4.606, 4.901, 11.193], [10.388, 5.966, 10.034], [10.448, 8.305, 8.77], [4.703, 0.996, 9.517], [0.135, 3.968, 11.781], [1.365, 6.654, 7.418], [8.922, 6.267, 7.849], [8.314, 7.527, 10.135], [2.354, 7.881, 9.691], [2.509, 8.99, 5.796], [7.489, 0.163, 12.796], [2.26, 10.498, 5.27], [3.407, 0.921, 10.503], [4.19, 7.248, 8.066], [8.236, 1.189, 8.972], [9.948, 6.637, 5.503], [6.011, 10.142, 7.437], [7.526, 5.428, 5.808], [3.838, 7.241, 9.621], [5.747, 3.474, 6.21], [5.734, 4.562, 15.335], [4.978, 2.168, 6.75], [9.628, 8.514, 12.288], [8.904, 6.007, 12.22], [4.911, 2.234, 8.393], [9.001, 5.64, 6.357], [7.017, 7.97, 12.343], [5.216, 6.1, 6.17], [1.629, 1.094, 7.694], [0.508, 2.339, 11.649], [0.963, 3.523, 7.857], [5.468, 7.576, 12.061], [9.499, 7.035, 9.141], [10.094, 3.776, 16.327], [3.064, 0.823, 12.134], [8.493, 7.559, 11.777], [3.727, 5.698, 10.108], [4.643, 8.379, 13.173], [4.39, 1.063, 13.019], [6.573, 4.87, 8.263], [2.074, 9.091, 7.348], [8.375, 4.364, 10.275], [5.938, 0.938, 10.583], [10.04, 1.531, 12.62], [10.419, 4.806, 17.544], [7.235, 1.152, 11.566], [6.244, 4.941, 6.656], [4.938, 7.596, 6.698], [1.471, 7.997, 8.343], [6.199, 8.6, 6.97], [1.042, 6.544, 5.819], [1.518, 5.007, 5.535], [0.704, 3.779, 6.255], [10.062, 9.206, 19.604], [6.022, 8.018, 18.83], [6.914, 6.95, 21.904], [10.414, 4.427, 21.714], [7.068, 6.483, 19.584], [8.664, 5.834, 22.196], [8.66, 9.713, 23.65], [8.597, 0.401, 20.054], [6.914, 4.425, 21.712], [8.823, 5.544, 20.055], [3.414, 6.949, 21.906], [1.755, 0.663, 20.118], [5.164, 5.835, 22.196], [1.662, 0.587, 22.182], [8.667, 7.274, 23.716], [9.937, 2.631, 19.349], [10.413, 1.706, 21.896], [4.445, 7.098, 15.913], [3.365, 8.512, 18.087], [0.826, 8.702, 15.04], [3.377, 3.41, 15.012], [5.161, 9.714, 23.654], [5.164, 7.274, 23.719], [8.229, 9.934, 17.874], [6.911, 9.678, 21.7], [5.162, 4.46, 23.665], [10.414, 6.952, 21.894], [5.162, 2.019, 23.711], [10.414, 9.68, 21.698], [6.915, 8.424, 23.287], [5.395, 8.527, 16.905], [5.099, 10.683, 20.148], [3.414, 9.675, 21.7], [3.872, 5.181, 15.964], [10.481, 4.494, 19.574], [1.658, 5.83, 19.95], [6.282, 1.6, 15.056], [1.663, 5.835, 22.195], [10.414, 8.422, 23.281], [1.664, 4.461, 23.667], [1.663, 2.018, 23.713], [10.396, 2.243, 16.898], [3.414, 8.424, 23.287], [3.413, 1.701, 21.895], [5.175, 5.692, 20.045], [6.744, 4.031, 16.95], [10.414, 3.168, 23.294], [6.913, 3.167, 23.292], [10.582, 10.599, 18.21], [1.337, 1.69, 18.466], [8.662, 4.46, 23.668], [3.06, 0.886, 17.956], [3.412, 4.425, 21.711], [1.57, 8.624, 19.892], [2.617, 5.999, 14.56], [5.162, 0.585, 22.18], [1.659, 7.273, 23.716], [6.913, 1.702, 21.898], [8.852, 1.354, 18.186], [3.576, 4.626, 19.31], [8.663, 2.018, 23.715], [3.297, 9.964, 19.513], [1.97, 3.419, 19.222], [5.692, 10.29, 17.848], [8.483, 3.695, 15.944], [1.662, 9.713, 23.653], [1.781, 7.304, 18.463], [8.663, 0.588, 22.181], [4.36, 9.822, 15.639], [6.993, 8.666, 15.696], [6.866, 9.753, 19.493], [3.413, 3.167, 23.29], [8.317, 8.185, 19.891], [10.453, 7.884, 17.994], [1.986, 2.132, 12.343], [6.007, 9.918, 14.114], [8.478, 1.958, 14.254], [7.094, 2.23, 17.806], [2.935, 8.265, 14.622], [9.26, 8.904, 16.242], [0.28, 3.892, 14.893], [2.958, 5.712, 17.739], [1.952, 4.215, 13.626], [0.14, 9.93, 13.389], [2.233, 10.046, 12.681], [5.387, 5.964, 12.161], [7.198, 2.58, 12.373], [4.705, 3.786, 17.752], [7.156, 5.68, 17.816], [4.877, 1.341, 16.799], [5.257, 3.035, 13.624], [9.273, 0.134, 15.025]]}, "notes_on_the_results": {"known_limit": "Where our DFT code holds a lanthanide's 4f shell in the core, it uses pslibrary's PAW files with an added f projector. That projector was set by agreement with VASP, so a repeat in VASP isn't wholly independent. "}, "run_times": ["melt and quench of 2 cells with the learned potential PET-MAD, 64 runs (164 atoms): 2,476 to 5,236 s each on 4 vCPUs (AMD EPYC, Intel Xeon).", "r²SCAN relaxation in VASP, 128 runs (164 atoms): 1,748 to 6,874 s each on 16 vCPUs (AMD EPYC, Intel Xeon).", "HSE06 single point in VASP, 4 runs (164 atoms): 1,313 to 2,103 s each on 16 vCPUs (AMD EPYC, Intel Xeon)."]}